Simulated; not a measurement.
{"subject": "a clean grain boundary", "material": "Zr (hcp)", "boundary": "(11-21)[1-100] symmetric tilt boundary", "method": "Plane-wave PAW DFT in our DFT code, at 0 K, without vibrations or spin–orbit coupling. The cell is a periodic bicrystal of 36 atoms, with two equivalent boundaries about 14 Å apart. r²SCAN relaxed its atoms (to 0.01 eV/Å, from a shaken start in place of the program's test for saddles) and its third vector, with the other two held at r²SCAN's bulk lattice. The boundary's energy is the bicrystal's excess over the perfect crystal, on the same k-points in the plane. The work of separation is the energy to part one boundary into two faces in the same repeat, so it has no plastic work and no larger reconstruction. The faces are as the cut leaves them, and may keep part of the boundary. r²SCAN relaxed the faces on a coarser mesh, and their energy is on the bicrystal's. The values in PBEsol and RPBE are single points on r²SCAN's structures, scaled evenly to each method's own bulk volume. The bicrystal's mesh has 112 k-points, a Gaussian smearing of 0.15 eV is extrapolated to none, and the smooth cutoff's middle is 450 eV in r²SCAN, 450 eV in PBEsol and 450 eV in RPBE. The search for lower electronic states was on for these energies.", "search": "Potentials only proposed the structures. 1,669 trials, many with annealing, varied the grains' slide and the boundary's number of atoms, in repeats of up to 3 coincidence cells. Most ran on the learned potential NEP89, and the learned potential PET-MAD ranked the best. The first two searches, which were independent, ended on the same energy. No other form came close on the potential, and r²SCAN relaxed this one. The cut is the weakest that the potential found among 19 flat and wavy ones, with the two weakest compared in r²SCAN.", "lab_check": "This sort missed its lab check, of clean boundaries in metals. The median of three of our higher-energy boundaries stood for a polycrystal. The energies were measured hot, and ours are at 0 K. Works of separation are unchecked.", "our_tests": "These are of samples from all our crystals. Of 62 boundaries searched again, about three times as long and from other seeds, 4 fell by 3 to 5% in energy and no other by over 1%. In 30, grains 1.7 times as thick changed the energy by 1.3% on average (at most 6.5%), and the excess volume by 0.03 Å (10% of its mean). Relaxing 13 again, with no symmetry and the program's own tolerances and test for saddles, left 12 within 0.5%, while one grain of the other transformed. On six, VASP's r²SCAN was within 3% of our DFT code's in the work of separation, and in the energy within 4%, or 0.003 J/m² for a twin of 0.02.", "doubts": ["In our r²SCAN single points the ω phase lies about 15 meV an atom below hcp, so an ω-like core would be favoured."], "geometry": {"relation": "The upper grain is the lower one turned by 180° about the boundary's normal.", "disorientation_deg": 35, "lower_grain's_directions": {"x": "[1-100]", "y": "[11-2-6]"}, "r²SCAN_lattice_constants_A": [3.245, 3.245, 5.154], "in_series": ["symmetric tilt about [1-100], at 145° (the tilt angle, which is 0° on (0001))", "twins by 180° about the boundary's normal"]}, "boundary_energy_J_m2": {"r²SCAN": 0.258, "PBEsol": 0.228, "RPBE": 0.243}, "work_of_separation_J_m2": {"r²SCAN": 3.42, "PBEsol": 3.59, "RPBE": 2.98}, "agreement": "The methods agree on the sign of the boundary's energy, and span 12% of r²SCAN's value. The methods agree on the sign of the work of separation, and span 18% of r²SCAN's value.", "r²SCAN_plain_faces": {"about": "r²SCAN relaxed the perfect crystal's slab, 14 Å thick or more and in its smallest repeat, at the flat cut on this plane that the potential found weakest. Where the grains' planes differ, it's the mean of their two slabs. The work to those faces is the work of that cleaving less the boundary's energy.", "work_of_cleaving_the_perfect_crystal_J_m2": 3.68, "work_of_separation_to_those_faces_J_m2": 3.42}, "r²SCAN_form": {"about": "A bond joins atoms within 3.9 Å. An atom is disturbed if its nearest shells, of twelve or more atoms, lie, as a root mean square, over a tenth of the shortest bond from their places in either grain. A hole's radius is the distance from its middle to the nearest nucleus. Counts are for one boundary.", "excess_volume_A3_per_A2": -0.05, "repeat_in_coincidence_cells": 1, "repeat's_area_A2": 30.4, "the_boundary's_plane_is": "a glide plane", "disturbed_atoms_per_nm2": 13.2, "net_bonds_missing_per_nm2": -3.3, "bonds_cut_in_separation_per_nm2": 69.1, "shortest_distances_A": {"bicrystal": {"Zr–Zr": 3.02}, "bulk": {"Zr–Zr": 3.19}}, "roomiest_hole's_radius_A": {"bicrystal": 2.26, "bulk": 2.27}}, "r²SCAN_sites": {"about": "The 5 most disturbed of the boundary's unlike sites, and then the bulk's.", "columns": ["element", "height_over_the_boundary_A", "in_each_repeat", "bonds", "shortest_bond_A", "mean_bond_A", "voronoi_volume_A3"], "rows": [["Zr", 0.29, 2, 12, 3.02, 3.21, 23.0], ["Zr", 1.06, 2, 13, 3.02, 3.29, 23.6], ["Zr", 1.99, 2, 12, 3.07, 3.22, 23.4], ["Zr", 2.7, 2, 12, 3.13, 3.22, 23.5], ["Zr", 3.48, 2, 12, 3.15, 3.22, 23.6], ["Zr", "bulk", null, 12, 3.19, 3.22, 23.5]]}, "r²SCAN_structure": {"about": "The relaxed bicrystal, in Cartesian Å. One boundary lies at z = 13.88, and the other at about 0.", "cell": [[5.621, 0.0, 0.0], [-2.81, 5.403, 0.0], [0.0, 0.0, 27.76]], "atoms": ["Zr 2.76 0.51 0.29", "Zr -1.51 3.39 1.06", "Zr 0.25 1.06 1.99", "Zr 1.12 4.11 2.70", "Zr 2.99 1.67 3.48", "Zr -1.61 4.55 4.26", "Zr 0.21 2.09 5.01", "Zr 1.18 5.02 5.76", "Zr 3.05 2.57 6.56", "Zr 1.16 0.14 7.32", "Zr 0.22 3.09 8.12", "Zr 4.00 0.61 8.87", "Zr 3.01 3.56 9.62", "Zr 1.22 1.03 10.40", "Zr 0.28 4.00 11.18", "Zr 3.96 1.64 11.89", "Zr 2.91 4.71 12.82", "Zr 1.45 2.19 13.59", "Zr 0.05 4.89 14.17", "Zr 4.32 2.01 14.94", "Zr 2.56 4.35 15.87", "Zr 1.69 1.30 16.58", "Zr -0.18 3.74 17.36", "Zr 4.42 0.85 18.14", "Zr 2.60 3.31 18.89", "Zr 1.63 0.38 19.64", "Zr -0.24 2.84 20.44", "Zr 1.65 5.27 21.20", "Zr 2.59 2.32 22.00", "Zr -1.19 4.79 22.75", "Zr -0.20 1.85 23.50", "Zr 1.59 4.37 24.28", "Zr 2.53 1.41 25.06", "Zr -1.15 3.76 25.77", "Zr -0.10 0.69 26.70", "Zr 1.36 3.22 27.47"]}, "notes_on_the_results": {"doubts": ["In r²SCAN the cleaved cell is spin-polarised."]}, "run_times": ["search for the boundary's low forms, on the learned potential NEP89 (in LAMMPS) and the learned potential PET-MAD, 2 runs: 293 to 411 s each on 16 vCPUs (AMD EPYC, Intel Xeon).", "r²SCAN relaxation of the bulk, in our DFT code (2 atoms): 30 s on 16 vCPUs (AMD EPYC).", "r²SCAN relaxation of one form of the boundary, with single points of it and of the perfect crystal, in our DFT code (36 atoms): 210 s on 16 vCPUs (Intel Xeon 6975P-C).", "r²SCAN single points of the bicrystal and the perfect crystal, in our DFT code (36 atoms): 577 s on 16 vCPUs (Intel Xeon).", "search for the weakest cut, on the learned potential PET-MAD (36 atoms): 63 s on 16 vCPUs (AMD EPYC).", "r²SCAN relaxation and single point of the cleaved cell, in our DFT code, 2 runs (36 atoms): 1,128 to 1,200 s each on 16 vCPUs (AMD EPYC, Intel Xeon).", "PBEsol relaxation of the bulk, in our DFT code (2 atoms): 18 s on 16 vCPUs (AMD EPYC).", "PBEsol single points of the bicrystal and the perfect crystal, in our DFT code (36 atoms): 150 s on 16 vCPUs (Intel Xeon).", "PBEsol single point of the cleaved cell, in our DFT code (36 atoms): 389 s on 16 vCPUs (Intel Xeon).", "RPBE relaxation of the bulk, in our DFT code (2 atoms): 19 s on 16 vCPUs (AMD EPYC).", "RPBE single points of the bicrystal and the perfect crystal, in our DFT code (36 atoms): 116 s on 16 vCPUs (AMD EPYC).", "RPBE single point of the cleaved cell, in our DFT code (36 atoms): 298 s on 16 vCPUs (Intel Xeon).", "search for the perfect crystal's weakest flat cut, on the learned potential PET-MAD (20 atoms): 22 s on 8 vCPUs (AMD EPYC).", "r²SCAN relaxation and single point of the cleaved cell, in our DFT code (20 atoms): 1,148 s on 8 vCPUs (Intel Xeon)."]}